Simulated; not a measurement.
{"formula": "SrZnCr(PO4)2", "space_group": "P-1", "property": "surface energy and band edges", "of": {"face": "(0 1 -1)", "termination": "2 O, with O at 0.55 Å and Cr at 0.72 Å beneath it as cut"}, "method": {"name": "r²SCAN+U (U = 1 eV on Cr) on a slab, with HSE06 for the band edges that are marked so", "program": "dft", "known_error": "Magnets with a gap are untested, and on ten faces of other crystals ionisation energies were on average 0.8 eV too low in r²SCAN and 0.4 eV off in HSE06, and up to 1.7 and 1.1 too low. No slab in those tests had a U."}, "notes": ["The slab was started in the crystal's magnetic order, and no other was tried at the face.", "The band edges are the crystal's own, and leave out the face's states in the gap.", "The moments are sizes, for each element's outermost atoms, however deep those lie. Each is within a sphere whose radius is about 0.4 of its atom's shortest bond, so a change in that bond at the face changes the value by that alone.", "The cut breaks 4.0 Cr–O (2.03 Å), 4.0 Sr–O (2.59 Å) and 4.0 Zn–O (2.15 Å) bonds per nm², for the two new faces together.", "The slab is bare and stoichiometric. A learned potential (PET-OMat) chose its cut and starting positions, from which r²SCAN+U relaxed it, with its middle held. A reconstruction may have been missed.", "The remaining notes are on the crystal's structure and ground state.", "In our tests on oxides, the gap in r²SCAN with a U missed measured ones by 0.5 eV on average, and was about as often too wide as too narrow.", "r²SCAN+U can choose the wrong magnetic order, or give one to a crystal that really has none."], "caution": "Some of these results are doubtful; see the notes after them.", "values": {"surface_energy_J_per_m2": 0.5, "ionisation_energy_eV": 5.0, "electron_affinity_eV": 2.6, "ionisation_energy_hse06_eV": 5.85, "electron_affinity_hse06_eV": 2.19, "gap_at_face_eV": 2.28, "empty_surface_states_below_conduction_bottom_eV": 0.12, "tensile_surface_stress_averaged_over_directions_N_per_m": 2.2, "outer_atoms_move_out_from_slab_middle_A": {"O": 0.04}, "moment_within_spheres_of_topmost_atoms_μB": {"Cr": 3.13}, "their_moment_within_spheres_in_the_crystal_μB": {"Cr": 3.07}}, "structure": {"cell": {"a": 5.584, "b": 6.712, "c": 9.273, "alpha": 109.19, "beta": 102.65, "gamma": 98.8}, "sites": [["Sr", "2i", 0.2447, 0.2029, 0.4434], ["Zn", "2i", 0.5043, 0.4006, 0.1383], ["Cr", "2i", 0.1325, 0.8477, 0.0424], ["P", "2i", 0.1104, 0.5809, 0.2667], ["P", "2i", 0.3389, 0.0215, 0.794], ["O", "2i", 0.1195, 0.9254, 0.847], ["O", "2i", 0.1403, 0.415, 0.1096], ["O", "2i", 0.1555, 0.8039, 0.2534], ["O", "2i", 0.1559, 0.4781, 0.7128], ["O", "2i", 0.2444, 0.991, 0.6209], ["O", "2i", 0.3135, 0.5673, 0.4006], ["O", "2i", 0.4468, 0.1024, 0.1798], ["O", "2i", 0.4561, 0.2649, 0.9046]], "relaxed_in": "r²SCAN+U (U = 1 eV on Cr)", "starting_structure": "a calculated one from the Materials Project", "slab": {"atoms": 78, "thickness_A": 18.6, "surface_cell": {"a": 5.58, "b": 9.34, "gamma": 105.7}}}, "ground_state": {"method": "r²SCAN+U", "program": "dft", "energy_above_hull_meV_per_atom": 37, "magnetic_order": "antiferromagnetic"}, "notes_on_the_results": {"notes": ["In HSE06 the crystal and the slab may have their open shells in different states, so its band edges are less sure.", "In the slab's middle, the orbitals that have a U started from the crystal's own filling. Near its faces they went on from a thinner slab's, which had started from that too. The free atoms were slightly shaken. Some or all of the outer Cr ions ended in another filling than the crystal's. The outer ions' other fillings weren't searched, and one may lie lower."]}, "run_times": {"this_property": ["The learned potential PET-OMat, first guess at the structure, which DFT may not use (26 atoms): 12 s on 4 vCPUs (AMD EPYC).", "The learned potential PET-OMat, screening and relaxations of candidate slabs, 4 runs: from 75 s (at most 96 atoms, 1 face) to 12 min (at most 96 atoms, 12 faces) on 16 vCPUs (AMD EPYC), summing to 25 min.", "r²SCAN+U relaxation in a fixed cell, 9 runs (spin-polarised): from 26 s (26 atoms, 36 k-points, 6 steps) to 4.0 min (78 atoms, 9 k-points, cell with vacuum, 7 steps) on 16 vCPUs, summing to 18 min.", "r²SCAN+U single point, 12 runs (spin-polarised): from 18 s (52 atoms, 6 k-points, cell with vacuum) to 3.1 min (78 atoms, 12 k-points, cell with vacuum) on 16 vCPUs, summing to 14 min.", "r²SCAN+U single point with band energies, 4 runs (spin-polarised): from 32 s (26 atoms, 36 k-points, bands at 1 k-point) to 7.0 min (130 atoms, 9 k-points, bands at 17 k-points, cell with vacuum) on 16 vCPUs, summing to 15 min.", "HSE06 single point with band energies (26 atoms, 36 k-points, bands at 4 k-points, spin-polarised): 1.8 min on 16 vCPUs (AMD EPYC).", "HSE06 single point, 2 runs (52 atoms, 6 k-points, spin-polarised, cell with vacuum): 18 to 20 min each on 16 vCPUs (AMD EPYC).", "HSE06 single point (78 atoms, 4 k-points, spin-polarised, cell with vacuum): 2.2 h on 32 vCPUs (Intel Xeon).", "Together these used 99 vCPU-hours.", "These runs were for 3 cuts of its faces together."]}}